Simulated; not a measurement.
{"formula": "NaI", "space_group": "Fm-3m", "property": "lattice thermal conductivity", "of": {"temperature_K": 300}, "method": {"name": "the phonons' Boltzmann equation with three-phonon, four-phonon and isotope scattering, and wave-like tunnelling between branches, on forces from r²SCAN+rVV10", "program": "The DFT code, phono3py 4.13 and FourPhonon 1.3, with our own scripts for the force constants", "known_error": "In our test of r²SCAN near 300 K on 7 crystals with such strongly damped phonons, it was typically a factor of 1.4 from the measured value, and mostly too low."}, "notes": ["The conductivity is a mean over directions, for the perfect lattice as it is at 0 K, whether or not that survives to this temperature.", "The force constants were fitted to the forces in 72 randomly displaced supercells, with Born charges found by perturbation theory with r²SCAN.", "The strongest bonds set the cubic forces' share, which says little of a loosely held atom.", "The carriers' medians are weighted by the heat that each mode carries, and that of the free path needn't be the product of the other two. These medians follow whichever modes still carry the heat, so more scattering can raise them.", "Branches are counted from the lowest at each wavevector.", "The phonons' mesh has 9,261 wavevectors, and a listed mode's share of the heat is that of all its equivalent wavevectors together. The modes nearest Γ also stand for the longer waves that the mesh misses, so their shares, and those of the lowest frequencies, depend on the mesh. The four-phonon rates are sampled at random, so the lifetime and share of a mode that is scattered mostly that way can be far off.", "Tunnelling between branches is in the conductivity, and is left out of the shares of the heat and of the medians.", "Wavevectors q are in the reciprocal axes of the conventional cell.", "The values leave out spin–orbit coupling.", "The remaining notes are on the crystal's structure and ground state.", "The gap of a halide in r²SCAN+rVV10 is typically 25 to 35% too narrow, by our tests.", "With spin–orbit coupling a gap in r²SCAN+rVV10 is usually too narrow, so it needn't be nearer the real one than the gap without."], "caution": "Some of these results are doubtful; see the notes after them.", "structure": {"cell": {"a": 6.396}, "sites": [["Na", "4a", 0, 0, 0], ["I", "4b", 0.5, 0.5, 0.5]], "relaxed_in": "r²SCAN+rVV10", "starting_structure": "a measured one from the Crystallography Open Database"}, "values": {"conductivity_W_per_m_K": 2.2, "isotopically_pure_conductivity_W_per_m_K": 2.2, "conductivity_in_100_nm_grains_W_per_m_K": 1.5, "frequency_below_which_heat_is_carried_in_100_nm_grains_cm-1": {"50%": 43, "90%": 64}, "percent_of_heat_by_the_lowest_three_branches_in_100_nm_grains": 97, "lattice_thermal_diffusivity_mm2_per_s": 1.7, "isochoric_heat_capacity_MJ_per_m3_K": 1.24, "heat_carriers": {"median_free_path_nm": 19, "median_speed_km_per_s": 1.4, "median_lifetime_ps": 14, "percent_of_heat_capacity_that_carries_half_the_heat": 3.3}, "frequency_below_which_heat_is_carried_cm-1": {"50%": 36, "90%": 60}, "percent_of_heat_by_frequency_cm-1": {"0 to 10": 7, "10 to 20": 18, "20 to 30": 13, "30 to 40": 18, "40 to 50": 20, "50 to 60": 15, "60 to 70": 6, "over 70": 4}, "percent_of_heat_by_branch": {"1": 42, "2": 29, "3": 26, "4": 0, "5": 0, "6": 2}, "modes_that_carry_the_most_heat": [{"branch": 3, "at": "q = (1/21, 1/21, 1/21)", "equivalent_wavevectors": 8, "frequency_cm-1": 12, "speed_km_per_s": 2.8, "lifetime_ps": 220, "percent_of_heat": 8.1}, {"branch": 1, "at": "q = (2/21, 2/21, 0)", "equivalent_wavevectors": 12, "frequency_cm-1": 10, "speed_km_per_s": 1.5, "lifetime_ps": 290, "percent_of_heat": 3.3}, {"branch": 2, "at": "q = (2/21, 0, 0)", "equivalent_wavevectors": 6, "frequency_cm-1": 7, "speed_km_per_s": 1.4, "lifetime_ps": 420, "percent_of_heat": 2.9}, {"branch": 1, "at": "q = (2/21, 0, 0)", "equivalent_wavevectors": 6, "frequency_cm-1": 7, "speed_km_per_s": 1.4, "lifetime_ps": 420, "percent_of_heat": 2.9}, {"branch": 1, "at": "q = (4/21, 2/21, 0)", "equivalent_wavevectors": 24, "frequency_cm-1": 16, "speed_km_per_s": 1.4, "lifetime_ps": 120, "percent_of_heat": 1.9}, {"branch": 3, "at": "q = (2/21, 2/21, 2/21)", "equivalent_wavevectors": 8, "frequency_cm-1": 24, "speed_km_per_s": 2.7, "lifetime_ps": 50, "percent_of_heat": 1.2}, {"branch": 1, "at": "q = (2/7, 2/21, 0)", "equivalent_wavevectors": 24, "frequency_cm-1": 22, "speed_km_per_s": 1.3, "lifetime_ps": 68, "percent_of_heat": 0.9}, {"branch": 3, "at": "q = (1/7, 1/7, 1/21)", "equivalent_wavevectors": 24, "frequency_cm-1": 30, "speed_km_per_s": 2.7, "lifetime_ps": 13, "percent_of_heat": 0.9}], "heat_capacity_weighted_anharmonic_linewidth_percent_of_frequency": 7.6, "that_linewidth_without_four_phonon_scattering_percent": 3.4, "cubic_forces_at_classical_thermal_displacements_percent_of_harmonic": 30, "four_phonon_percent_of_heat_carrying_phonons_scattering": 32, "tunnelling_percent_of_conductivity": 3}, "measured": ["Measured: thermal conductivity 0.018 W/(cm K) (rocksalt, 298 K).", "Measured: thermal conductivity 1.33 W/(m K) (NaCl structure, 298 K)."], "ground_state": {"method": "r²SCAN+rVV10", "program": "dft", "energy_above_hull_meV_per_atom": 0, "magnetic_order": "none"}, "notes_on_the_results": {"notes": ["The conductivity would be 59% higher without four-phonon scattering, and 2% lower in the relaxation-time approximation.", "Our own correction for the longest sound waves, which phono3py's mesh samples poorly, gives 7% of the conductivity.", "The grains' walls are taken to scatter every phonon. The conductivity in grains includes 0.06 W/(m K) of tunnelling, which was calculated again with the walls' scattering added to the modes' widths.", "By the fitted force constants, the lowest optical mode at Γ is 126 cm⁻¹, with 85% of its kinetic energy on Na and 15% on I; and the lowest mode of the waves that double the cell, at X, is 41 cm⁻¹, moving the atoms mostly across the wavevector, with 84% of its kinetic energy on I and 16% on Na. A mode can be low because its atoms are heavy, so these shares needn't show which atom is held most loosely.", "At 300 K its phonons are strongly damped. Heat then also shifts their frequencies, which is left out, and can change the value by a third or more.", "A separate calculation of its harmonic spectrum, by frozen waves, found no imaginary mode at its own wavevectors."]}, "run_times": {"this_property": ["Drawing of randomly displaced supercells: 1 s on 4 vCPUs (Intel Xeon).", "r²SCAN+rVV10 single point, 58 runs: from 7 s (18 atoms, 3 k-points) to 21 s (20 atoms, 2×2×2 k-mesh) on 4 vCPUs (AMD EPYC), summing to 13 min.", "r²SCAN+rVV10 single point, 18 runs: from 7 s (32 atoms, 6 k-points) to 11 s (32 atoms, 9 k-points) on 16 vCPUs (AMD EPYC), summing to 2.6 min.", "r²SCAN DFPT permittivity and Born charges with their ground state (2 atoms, 5×5×5 k-mesh, further k-points of its own for the field's response): 8 s on 4 vCPUs (AMD EPYC).", "phono3py and FourPhonon, phonon Boltzmann transport with three-phonon scattering and randomly sampled four-phonon processes, after a fit of force constants to given forces (2 atoms, 9,261 three-phonon q-points): 1.7 min on 16 vCPUs (AMD EPYC).", "Together these used 2.0 vCPU-hours."]}}